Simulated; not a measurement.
{"series": "Mo(CH2CHCH2)Cp(CO)2* → Mo(CH2CHCH2)(CO)2* + (Cp)* (Cp is cyclopentadienyl, C5H5) on Mo(321)", "what_changes": "the layer that covers the face", "about": "These values are gathered from the members' own records, and the series may have further members that aren't given here. A pair of members is compared in the methods that have both. The methods disagree on it if two put it in opposite orders, each by more than any stated margin, and it's otherwise too close to tell if one is within that margin. Signs are counted likewise. A percentage is null where the mean size is within the margin. Agreement between methods doesn't show that they're right.", "quantities": [{"quantity": "the top above the free molecule, in eV", "methods_and_checks": ["Plane-wave PAW DFT. rev-vdW-DF2 made the structures and vibrations, from starts that learned potentials proposed, and r²SCAN+rVV10, optB88-vdW and RPBE are single points on those structures. optB88-vdW is close kin to rev-vdW-DF2, so their agreement shows little. RPBE has no dispersion, so it binds large fragments too weakly, to the slab and to each other. A star marks what is adsorbed. Energies are electronic, with no zero-point energy unless they say so. PET-MAD ran with D3 dispersion. A covered cell keeps its whole layer, and no barrier to getting through that is counted. Against 15 barriers of small molecules on Ru, Rh, Ir and NiAl, derived from measurements (three are those of functionals that match molecular beams, one of them RPBE), the mean absolute error was 0.41 eV (46% of the mean size) in rev-vdW-DF2, 0.50 (55%) in r²SCAN+rVV10, 0.35 (39%) in optB88-vdW and 0.16 (18%) in RPBE. On average rev-vdW-DF2 put the 7 from the gas 0.56 eV (77%) too low, the 5 splittings on the surface 0.29 eV (31%) too low and the 3 recombinations 0.28 eV (22%) too high. In rev-vdW-DF2, 29 differences between them of over 0.2 eV (0.87 on average) were 58% off, and 86% had the right sign. So rev-vdW-DF2 missed our pass mark (0.2 eV and 25%, with differences under 50% off and 85% right in sign). RPBE met it. Trends between faces are barely tested. No measured case had a halogen, a precursor or a large ligand, or was on Mo or a silicide. That check is of clean faces. Among spectators only two values were checked, water's binding among O on Ru and CO's barrier to burning among O on Rh (with 0.44 of a layer, against the measured 0.5), and the mean absolute error was 0.18 eV (20% of the mean size) in rev-vdW-DF2, 0.33 (37%) in r²SCAN+rVV10, 0.18 (21%) in optB88-vdW and 0.27 (30%) in RPBE. These are too few for a pass."], "members": [{"member": "none", "rev-vdW-DF2": -5.16, "r²SCAN+rVV10": -5.76, "optB88-vdW": -4.66, "RPBE": -1.91}, {"member": "(Cp)*, 3 in the cell, or 1.8 a nm² (Cp is cyclopentadienyl, C5H5)", "note": "The saddle's mode hardly changes the reacting Mo–C distance, so it's mainly another motion, such as a turn, a slide or an approach to the slab. Its own record lists doubts.", "rev-vdW-DF2": -4.32, "r²SCAN+rVV10": -4.99, "optB88-vdW": -3.91, "RPBE": -0.24}, {"member": "CH2CHCH2*, 3 in the cell, or 1.8 a nm²", "note": "Its own record lists doubts. ", "rev-vdW-DF2": -4.57, "r²SCAN+rVV10": -5.16, "optB88-vdW": -4.07, "RPBE": -0.56}, {"member": "H*, 18 in the cell, or 10.8 a nm²", "note": "Its own record lists doubts.", "rev-vdW-DF2": -2.62, "r²SCAN+rVV10": -3.08, "optB88-vdW": -2.04, "RPBE": 1.03}], "agreement": {"margin": 0.05, "all methods but RPBE": {"on_each_member's_sign": {"agree": 4, "disagree": 0}, "on_each_pair's_order": {"agree": 6, "disagree": 0}}, "all methods": {"on_each_member's_sign": {"agree": 3, "disagree": 1}, "on_each_pair's_order": {"agree": 6, "disagree": 0}}, "r²SCAN+rVV10 against rev-vdW-DF2": {"on_each_member's_sign": {"agree": 4, "disagree": 0}, "on_each_pair's_order": {"agree": 6, "disagree": 0}, "mean_difference": -0.58, "mean_absolute_difference_as_percent_of_the_mean_size": 13.9, "mean_absolute_difference_in_changes_between_members_as_percent_of_their_mean_size": 8.1}, "optB88-vdW against rev-vdW-DF2": {"on_each_member's_sign": {"agree": 4, "disagree": 0}, "on_each_pair's_order": {"agree": 6, "disagree": 0}, "mean_difference": 0.498, "mean_absolute_difference_as_percent_of_the_mean_size": 11.9, "mean_absolute_difference_in_changes_between_members_as_percent_of_their_mean_size": 6.5}, "RPBE against rev-vdW-DF2": {"on_each_member's_sign": {"agree": 3, "disagree": 1}, "on_each_pair's_order": {"agree": 6, "disagree": 0}, "mean_difference": 3.75, "mean_absolute_difference_as_percent_of_the_mean_size": 89.9, "mean_absolute_difference_in_changes_between_members_as_percent_of_their_mean_size": 36.2}}}]}